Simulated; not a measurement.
{"material": "amorphous Zr₀.₆Ga₀.₄O₁.₁N₀.₄₇ on 4H-SiC", "family": "amorphous insulators on GaN and silicon carbide", "design": {"channel": "4H-SiC", "host": "Zr", "guest": "Ga", "share": 0.4, "nitrogen": 0.3}, "what": "one cell of amorphous Zr₀.₆Ga₀.₄O₁.₁N₀.₄₇", "formula": "Ga17Zr26N21O46", "method": "Quenched from the melt with the learned potential PET-MAD, which also gave the vibrations, and relaxed with its cell in r²SCAN (our DFT code). The gap with vibrations is from one snapshot, so its difference from the gap at rest is noisy. A gap is at Γ. It passes over one filled level for every 20 anions, and up to as many empty ones that are spread over fewer than ten atoms. The optical permittivity is from r²SCAN in VASP.", "check_against_measurements": {"summary": "Barriers for holes were compared with 18 photoemission values from three groups, mostly of simple oxides on GaN. A change of insulator within one group's values was 0.63 eV off, against 1.03 eV for predicting no change, but among the metal oxides alone it was hardly better than predicting no change. Barriers for electrons failed the same check (1.6 eV off, no better than no change), and oxynitrides, the interface's own dipole and the other properties are unchecked.", "properties": {"barrier for holes": {"bar": "missed, with an error in a change of 0.63 eV, where 0.5 was allowed and predicting no change gives 1.03", "least_change_taken_as_resolved": "0.65 eV"}}, "failed": {"barrier for electrons": "an error in a change of 1.63 eV, against a bar of 0.50 and 1.60 for predicting no change"}}, "known_limit": "Against 12 measured cases on GaN and SiC, ten of this method's conduction edges were within about 0.8 eV, as often high as low. MgO's was about 3 eV too low, and that of an oxide of Al and Ti 1.5 eV too high. So a change in the barrier for electrons between insulators was no better than predicting none.", "caveats": ["By our own rule, a cell is partly crystallised if its cations' strongest Bragg peak is over half a perfect crystal's. Glassy ones have 0.15 to 0.4 of it, and some lie between.", "The hybrid's gaps of these glasses can miss those of real films by about 2 eV either way. Silica's is 9.9 eV against a measured 8.9 (Afanas'ev and Stesmans, 2000), and MgO's barriers on GaN are 2.3 eV for holes and 0.1 for electrons, against a measured 1.2 and 2.8 (Supardan and colleagues, 2019)."], "quench_ps": 14.4, "partly_crystallised": false, "density_g_cm3": 4.96, "optical_permittivity_zz": 4.78, "gap_ev": {"r2scan": 3.151, "hse06": 3.997, "dielectric_dependent_pbe0": 4.409, "dielectric_dependent_pbe0_with_vibrations": 4.109}, "cations": {"Ga": {"anions_around": 4.118, "median_bond_angstrom": 1.927}, "Zr": {"anions_around": 5.731, "median_bond_angstrom": 2.118}}, "largest_force_left_ev_angstrom": 0.051, "structure_from_learned_potential": {"lattice_angstrom": [[11.541, 0.0, 0.0], [0.0, 11.541, 0.0], [0.0, 0.0, 11.541]], "sites_fractional": [["Zr", 0.0231, 0.7558, 0.0039], ["O", 0.3917, 0.7117, 0.4096], ["O", 0.1254, 0.7347, 0.8661], ["Zr", 0.7841, 0.2596, 0.5552], ["Ga", 0.9249, 0.0078, 0.6701], ["Zr", 0.2417, 0.6079, 0.8004], ["O", 0.4142, 0.2166, 0.7085], ["Zr", 0.6616, 0.9199, 0.4317], ["Ga", 0.5456, 0.6643, 0.4], ["O", 0.9359, 0.088, 0.1434], ["Ga", 0.7308, 0.7783, 0.0088], ["O", 0.1569, 0.2186, 0.3058], ["Zr", 0.6005, 0.4092, 0.4018], ["Ga", 0.6639, 0.951, 0.713], ["Ga", 0.7298, 0.4419, 0.8225], ["Ga", 0.3563, 0.4415, 0.9747], ["O", 0.089, 0.5158, 0.7532], ["Zr", 0.2571, 0.7308, 0.2772], ["Ga", 0.278, 0.2912, 0.7659], ["O", 0.4673, 0.2385, 0.9793], ["O", 0.5397, 0.9771, 0.3086], ["O", 0.8581, 0.5717, 0.2871], ["N", 0.6088, 0.5387, 0.7681], ["Zr", 0.009, 0.2316, 0.2205], ["O", 0.2441, 0.185, 0.8881], ["O", 0.8375, 0.3649, 0.7027], ["Ga", 0.7806, 0.0369, 0.1727], ["N", 0.7436, 0.9395, 0.0383], ["O", 0.6663, 0.3162, 0.9045], ["N", 0.9248, 0.7395, 0.4271], ["O", 0.0354, 0.4788, 0.4923], ["O", 0.1994, 0.0771, 0.5307], ["N", 0.7234, 0.8418, 0.5863], ["Zr", 0.5526, 0.2049, 0.8219], ["Zr", 0.4236, 0.9289, 0.191], ["Zr", 0.5441, 0.1591, 0.2893], ["O", 0.9017, 0.2212, 0.3463], ["O", 0.5808, 0.7348, 0.98], ["N", 0.6558, 0.7658, 0.3371], ["O", 0.215, 0.5694, 0.2542], ["Ga", 0.138, 0.4472, 0.6052], ["O", 0.3889, 0.6951, 0.8688], ["O", 0.529, 0.326, 0.2423], ["N", 0.0559, 0.9827, 0.3516], ["Zr", 0.8899, 0.5523, 0.4605], ["Zr", 0.608, 0.3208, 0.0783], ["O", 0.3817, 0.1129, 0.2036], ["O", 0.1557, 0.0994, 0.0898], ["Zr", 0.5065, 0.1769, 0.5563], ["N", 0.9267, 0.1314, 0.5591], ["Ga", 0.5232, 0.6045, 0.8918], ["N", 0.7945, 0.9785, 0.3307], ["O", 0.1539, 0.7949, 0.1341], ["Ga", 0.0916, 0.1622, 0.608], ["N", 0.5694, 0.0348, 0.8393], ["O", 0.0762, 0.0593, 0.7439], ["Zr", 0.0843, 0.1146, 0.9186], ["N", 0.856, 0.4831, 0.9201], ["O", 0.6473, 0.2357, 0.6682], ["N", 0.6404, 0.2205, 0.4335], ["O", 0.9943, 0.257, 0.9114], ["N", 0.141, 0.3003, 0.6742], ["N", 0.5032, 0.5039, 0.0277], ["Ga", 0.3032, 0.6931, 0.5449], ["N", 0.6468, 0.1405, 0.1302], ["N", 0.8088, 0.0006, 0.7763], ["O", 0.2954, 0.9315, 0.8065], ["O", 0.9351, 0.8331, 0.1579], ["O", 0.4065, 0.1424, 0.4197], ["Zr", 0.8596, 0.5065, 0.1005], ["Zr", 0.8279, 0.7514, 0.2774], ["Zr", 0.1405, 0.8757, 0.7598], ["Zr", 0.2423, 0.0858, 0.3689], ["N", 0.5933, 0.56, 0.5162], ["O", 0.5775, 0.0164, 0.5777], ["Ga", 0.053, 0.8484, 0.4559], ["Zr", 0.4455, 0.8722, 0.8655], ["O", 0.2258, 0.555, 0.9761], ["Ga", 0.8628, 0.9421, 0.9143], ["O", 0.4165, 0.7452, 0.1841], ["Ga", 0.872, 0.7778, 0.5822], ["O", 0.4436, 0.6636, 0.6393], ["N", 0.0288, 0.9415, 0.9468], ["O", 0.0128, 0.6, 0.0799], ["Ga", 0.604, 0.0268, 0.0059], ["Zr", 0.9685, 0.3978, 0.8138], ["O", 0.7735, 0.4099, 0.4654], ["Zr", 0.0738, 0.9517, 0.1724], ["O", 0.0011, 0.3898, 0.1496], ["N", 0.0051, 0.8694, 0.6195], ["O", 0.1846, 0.7577, 0.4371], ["O", 0.224, 0.7438, 0.6748], ["O", 0.8207, 0.6239, 0.6154], ["O", 0.4744, 0.3639, 0.5191], ["O", 0.7413, 0.6574, 0.1193], ["Zr", 0.3144, 0.1913, 0.0583], ["O", 0.8623, 0.7655, 0.9211], ["O", 0.7432, 0.3923, 0.1492], ["O", 0.579, 0.8132, 0.7596], ["Zr", 0.5515, 0.6343, 0.1398], ["Zr", 0.6424, 0.681, 0.6459], ["Ga", 0.9187, 0.0658, 0.401], ["N", 0.3501, 0.4393, 0.8052], ["N", 0.4549, 0.9527, 0.0262], ["O", 0.2632, 0.9286, 0.2692], ["Zr", 0.1532, 0.4875, 0.1206], ["O", 0.5506, 0.5435, 0.2854], ["N", 0.2694, 0.3534, 0.0862], ["O", 0.2755, 0.5324, 0.5939], ["Zr", 0.4563, 0.4904, 0.6419]]}, "structure_after_r2scan": {"lattice_angstrom": [[11.4, 0.126, -0.049], [0.126, 11.675, -0.005], [-0.049, -0.005, 11.541]], "sites_fractional": [["Zr", 0.0235, 0.7541, 0.0062], ["O", 0.394, 0.7153, 0.4105], ["O", 0.1183, 0.7318, 0.8634], ["Zr", 0.7829, 0.259, 0.557], ["Ga", 0.9223, 0.0089, 0.6683], ["Zr", 0.2381, 0.6081, 0.8], ["O", 0.4138, 0.2166, 0.7082], ["Zr", 0.6621, 0.9195, 0.4309], ["Ga", 0.5495, 0.6658, 0.3986], ["O", 0.9345, 0.0849, 0.1413], ["Ga", 0.7292, 0.779, 0.01], ["O", 0.1546, 0.2164, 0.3014], ["Zr", 0.6007, 0.4104, 0.4023], ["Ga", 0.6605, 0.95, 0.7131], ["Ga", 0.7303, 0.4396, 0.8238], ["Ga", 0.358, 0.4415, 0.9729], ["O", 0.0881, 0.5152, 0.7524], ["Zr", 0.2599, 0.7321, 0.2766], ["Ga", 0.2776, 0.2914, 0.7674], ["O", 0.469, 0.237, 0.9794], ["O", 0.5394, 0.9814, 0.3112], ["O", 0.8547, 0.5706, 0.289], ["N", 0.6085, 0.5393, 0.7682], ["Zr", 0.0068, 0.231, 0.2118], ["O", 0.2448, 0.1847, 0.8878], ["O", 0.8379, 0.3641, 0.7043], ["Ga", 0.7804, 0.0351, 0.1735], ["N", 0.7424, 0.9381, 0.0395], ["O", 0.6666, 0.3159, 0.9042], ["N", 0.9258, 0.7368, 0.4284], ["O", 0.0349, 0.4773, 0.4922], ["O", 0.2013, 0.0836, 0.5297], ["N", 0.7212, 0.8396, 0.5876], ["Zr", 0.5536, 0.2026, 0.822], ["Zr", 0.4248, 0.9303, 0.1922], ["Zr", 0.5442, 0.1619, 0.2894], ["O", 0.903, 0.2198, 0.3396], ["O", 0.5776, 0.736, 0.979], ["N", 0.6574, 0.7671, 0.3352], ["O", 0.2265, 0.5718, 0.2511], ["Ga", 0.1383, 0.4471, 0.6069], ["O", 0.386, 0.6923, 0.8682], ["O", 0.5322, 0.3275, 0.2424], ["N", 0.0562, 0.9826, 0.3503], ["Zr", 0.8866, 0.5508, 0.4622], ["Zr", 0.6118, 0.3192, 0.0779], ["O", 0.3808, 0.1126, 0.2038], ["O", 0.1551, 0.1006, 0.0881], ["Zr", 0.5057, 0.1782, 0.5562], ["N", 0.9256, 0.1321, 0.5586], ["Ga", 0.5235, 0.6042, 0.8924], ["N", 0.7926, 0.9832, 0.3337], ["O", 0.1564, 0.7955, 0.132], ["Ga", 0.0908, 0.1631, 0.6103], ["N", 0.5657, 0.0332, 0.8405], ["O", 0.0748, 0.0585, 0.7431], ["Zr", 0.0854, 0.1119, 0.9167], ["N", 0.858, 0.4817, 0.9211], ["O", 0.6487, 0.2319, 0.6702], ["N", 0.641, 0.2218, 0.4348], ["O", 0.994, 0.2541, 0.9124], ["N", 0.1367, 0.3013, 0.677], ["N", 0.505, 0.5043, 0.0274], ["Ga", 0.3024, 0.6946, 0.5449], ["N", 0.6456, 0.1401, 0.1295], ["N", 0.8072, 0.9993, 0.7763], ["O", 0.2903, 0.928, 0.8122], ["O", 0.9361, 0.834, 0.1612], ["O", 0.4053, 0.1496, 0.4184], ["Zr", 0.8615, 0.505, 0.101], ["Zr", 0.8303, 0.7478, 0.2766], ["Zr", 0.1359, 0.8735, 0.7621], ["Zr", 0.242, 0.0869, 0.3679], ["N", 0.5951, 0.5608, 0.5153], ["O", 0.5745, 0.0175, 0.5756], ["Ga", 0.0507, 0.8496, 0.4533], ["Zr", 0.4449, 0.8687, 0.8694], ["O", 0.2232, 0.5551, 0.9755], ["Ga", 0.862, 0.9419, 0.9156], ["O", 0.419, 0.7477, 0.1843], ["Ga", 0.8731, 0.7761, 0.5831], ["O", 0.4445, 0.6647, 0.6386], ["N", 0.0302, 0.9396, 0.948], ["O", 0.0113, 0.6028, 0.0869], ["Ga", 0.6016, 0.0273, 0.0062], ["Zr", 0.9713, 0.3951, 0.8142], ["O", 0.7745, 0.408, 0.4667], ["Zr", 0.0753, 0.9518, 0.1705], ["O", 0.0053, 0.3921, 0.1492], ["N", 0.0041, 0.8718, 0.6165], ["O", 0.1845, 0.7577, 0.4356], ["O", 0.2217, 0.7437, 0.675], ["O", 0.8213, 0.6241, 0.6171], ["O", 0.4762, 0.367, 0.5215], ["O", 0.7404, 0.6569, 0.118], ["Zr", 0.3149, 0.1922, 0.058], ["O", 0.8617, 0.7666, 0.9224], ["O", 0.7517, 0.3847, 0.145], ["O", 0.5766, 0.8137, 0.7595], ["Zr", 0.5512, 0.6334, 0.1393], ["Zr", 0.6417, 0.6809, 0.6475], ["Ga", 0.9195, 0.069, 0.3994], ["N", 0.3505, 0.4377, 0.8042], ["N", 0.4537, 0.9535, 0.0274], ["O", 0.2631, 0.9292, 0.2679], ["Zr", 0.1564, 0.4888, 0.1225], ["O", 0.5548, 0.5453, 0.2847], ["N", 0.2722, 0.3545, 0.0832], ["O", 0.275, 0.5342, 0.5952], ["Zr", 0.4572, 0.4923, 0.642]]}, "run_times": ["r²SCAN and HSE06 on the channel's crystal in our DFT code (8 atoms): 8 s on 16 vCPUs (Intel Xeon).", "melt, quench and vibrations of the glass with PET-MAD, 6 runs (110 atoms): 1,210 to 2,549 s each on 4 vCPUs (AMD EPYC, Intel Xeon).", "r²SCAN relaxation of the glass in our DFT code, 6 runs (110 atoms): 257 to 848 s each on 16 vCPUs (Intel Xeon).", "levels of the glass in our DFT code, once with HSE06 and twice with dielectric-dependent PBE0, 6 runs (110 atoms): 378 to 1,066 s each on 16 vCPUs (Intel Xeon).", "melt and quench of the insulator on the channel with PET-MAD, 10 runs (281 atoms): 705 to 1,694 s each on 16 vCPUs (AMD EPYC, Intel Xeon).", "r²SCAN relaxation of the stack in our DFT code, 10 runs (377 atoms): 244 to 441 s each on 16 vCPUs (Intel Xeon)."]}